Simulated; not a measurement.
{"formula": "Li4CaAs2", "space_group": "R-3m", "property": "orbital make-up of the electronic states", "method": {"name": "r²SCAN, with Löwdin's projections of the states", "program": "our DFT code", "known_error": "In our tests on 61 crystals, our DFT code and VASP agreed within 0.05 eV on a centre and 1 point on a share nine times in ten, but another choice of orbitals often changes a share by 10 to 60% of itself, and typically moves a centre by 0.1 eV, or by 0.3 for an early metal's d and 0.7 for a metal's p."}, "notes": ["Our DFT code projects the states on free atoms' orbitals, made orthogonal by Löwdin's method, and our own script averages over energy, so counts and shares are approximate.", "A shell's centre is the mean energy of the middle 80% of its filled states, over all its element's atoms, and its marks are the means around their 10% and 90% points. Its count includes its share of the bonds, so a formally empty shell has one too.", "Energies are from the valence-band top, and states are counted down to −17 eV. A shell may have gaps between its marks, so its centre is a mean and needn't be a level. Weight in a distant band can pull a mark far out, and the centre too.", "The shares of the highest filled and the lowest empty state are means over any states that are degenerate with them. Those within 0.3 eV can differ, since a flatter band nearby can outweigh that state.", "The empty d shell of Ca is projected on for the shares, and not for the counts.", "The d shell of Ca is wide enough to take in part of the neighbours' states, so its weight in the filled states can be too high.", "The remaining notes are on the crystal's structure and ground state.", "The gap in r²SCAN is typically 20 to 30% too narrow, by our tests."], "caution": "Some of these results are doubtful; see the notes after them.", "structure": {"cell": {"a": 4.34, "c": 23.078}, "sites": [["Li", "6c", 0, 0, 0.1367], ["Li", "6c", 0, 0, 0.4229], ["Ca", "3a", 0, 0, 0], ["As", "6c", 0, 0, 0.2506]], "relaxed_in": "r²SCAN", "starting_structure": "a calculated one, made by putting other elements into a structure from the Materials Project or the Crystallography Open Database and relaxing it with the learned potential PET-OMat"}, "values": {"filled_shells": {"As 4s": {"electrons_per_atom": 1.7, "centre_eV": -9.78, "lower_mark_eV": -10.0, "upper_mark_eV": -8.9}, "As 4p": {"electrons_per_atom": 5.0, "centre_eV": -1.66, "lower_mark_eV": -2.9, "upper_mark_eV": -0.8}}, "shares_within_0.3_eV_of_the_valence_band_top_percent": {"As 4p": 94, "Ca 3d": 3, "the rest": 3}, "shares_within_0.3_eV_of_the_conduction_band_bottom_percent": {"Ca 3d": 38, "As 4p": 2, "As 4s": 1, "the rest": 59}, "shares_of_the_highest_filled_state_percent": {"As 4p": 97, "the rest": 3}, "shares_of_the_lowest_empty_state_percent": {"Ca 3d": 38, "As 4s": 2, "the rest": 60}}, "ground_state": {"method": "r²SCAN", "program": "our DFT code", "energy_above_hull_meV_per_atom": 6, "magnetic_order": "none"}, "notes_on_the_results": {"notes": ["The rest of the states lies in shells that aren't named, such as most elements' outer s, or in no orbital, as between the atoms. At the conduction-band bottom it is so large that the named shells are a poor description. Most metals' empty p shells aren't projected on, so their neighbours' counts and shares take in part of that weight."]}, "run_times": {"this_property": ["Our DFT code, r²SCAN single point with density of states, 2 runs (7 atoms, 7×7×7 k-mesh, 15×15×15 k-mesh for the density of states): 11 to 12 s each on 16 vCPUs (Intel Xeon).", "Of these, the runs added for the analysis of the shells (methods run: r²SCAN) used 2.9 vCPU-minutes.", "Of these, the runs added for the analysis of the band edges (methods run: r²SCAN) used 3.2 vCPU-minutes.", "A calculation may also rest on runs that weren't added for it."]}}